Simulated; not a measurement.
{"property": "binding energies and charge levels of a defect pair", "host": "4H-SiC", "formula": "SiC", "space_group": "P6_3mc", "defect": "Al on a site of Si next to F on a site of C", "symbol": "Al_Si–F_C", "method": "The defects' values and the gaps are calculated by DFT, and not measured. The main ones are the hybrid HSE06's, with r²SCAN's beside them where those were obtained. The program is the DFT code, a plane-wave PAW code, at 420 eV, with one mean-value k-point in each supercell. In every functional the cell is held at r²SCAN's lattice, and the host's sites and the distances between them are r²SCAN's. At each charge r²SCAN relaxed many starts in the small cell (sites, bonds made or broken, spins and random moves), and the best of those in the main cell. HSE06 then relaxed the best few at the charges that might be stable, with further starts where a carrier might settle on one atom. In the main cell the lowest states' energies add r²SCAN's change from that k-point to a 2×2×2 mesh. Charged cells have Kumagai and Oba's correction (Phys. Rev. B 89, 195205), by our own code, with the static permittivity. Band edges are the perfect crystal's in the same functional, a hybrid's from a coarse mesh plus r²SCAN's change to a fine one, and they aren't shifted to the measured gap. As a check of the size, r²SCAN's lowest structures were relaxed again in the large cell. There is no spin–orbit coupling, dispersion term or vibrational energy. Each run's spin is collinear and fixed. Open shells with no net spin were tried only on dangling bonds in a covalent crystal, or where some moments had turned over by themselves. Holes on separate anions were mostly tried only with parallel spins, so their net spin is undecided.", "known_error": "Against 60 measured levels of pairs, most of them in Si and none a deep one in an oxide, this method's HSE06 missed by 0.09 eV on average and by at most 0.42, so close levels or spins may be in the wrong order, and 14 of the 60 came out metastable or at or beyond a band's edge. Against 18 measured binding energies HSE06 missed by 0.21 eV on average and by at most 0.74, nearly always binding too strongly. Other functionals' values weren't checked against measurements. Levels in wide-gap oxides and nitrides are probably less sure, since they move with the share of exact exchange. The large cell moved about 95% of r²SCAN's levels and bindings by 0.09 eV or less, though it tends to move a layered host's further. Searching 61 defects again, with three times the random moves, found a lower state in HSE06 for 5 of them, by 0.2 to 0.5 eV, and at 7 of 183 stable charges.", "definitions": "The two parts are nearest neighbours of their kinds of site, and an interstitial lies beside its partner or on an atom beside it. A binding energy is the separate parts' energy less the pair's, so it's positive where they attract. At a fixed charge the parts share it in the cheapest way that their counted states allow, which may leave a hole (h⁺) or an electron (e⁻) to the crystal. At a given Fermi level each has its own stable charge, and electrons come and go at that level. A neutral defect is the lowest of its neutral state and its charged ones with their carriers given to the crystal, at the band's edge or self-trapped. Each charge has the lowest sites, shape and spin that were found for it, so a level may join states on unlike sites. Levels are thermodynamic. Stable charges, structures and unlabelled values are HSE06's. A level at or just beyond an edge is of a localised state, and may lie inside the real gap, above all where HSE06's is too narrow. Another functional's values are for the same charges, from its own valence band, and may lie outside its own gap. They're left out where no such state was obtained in it, or its lowest isn't counted. A state isn't counted if a carrier has over 30% of its weight spread on the far half of the atoms, so shallow, hydrogen-like levels are missing, and such a donor or acceptor shows as charged across the gap. Nor is one in which the host breaks down at an extreme charge, by joining its anions with more holes than the parts bring or by further atoms leaving their sites, though most that have a milder charge's shape do count, as do most pairs with v_O at +2. Such states weren't searched in full. A state's energy is its cell's less the perfect cell's, with its electrons exchanged at the valence band's top and no reservoir for its atoms. Its nearest atoms are in Å from its middle. An atom's moment is the spin in its share of the cell, which can be a neighbour's dangling bond's. A small v is a vacancy.", "notes_with_values_in_HSE06_unless_they_name_another_method": [], "band_gap_eV": {"HSE06": 3.14, "r2SCAN": 2.6}, "binding_energies": {"at_fixed_charge": [{"reaction": "Al_Si(-1) + F_C(+3) → Al_Si–F_C(+2)", "binding_eV": {"HSE06": 2.2, "r2SCAN": 2.16, "r2SCAN_in_the_large_cell": 2.11}}, {"reaction": "Al_Si(-1) + F_C(+1) → Al_Si–F_C(0)", "binding_eV": {"HSE06": 1.47, "r2SCAN": 1.45, "r2SCAN_in_the_large_cell": 1.44}}], "by_fermi_level_in_HSE06": [{"fermi_level": "the valence band's top", "reaction": "Al_Si(0) + F_C(+3) + e⁻ → Al_Si–F_C(+2)", "binding_eV": {"HSE06": 2.03}}, {"fermi_level": "mid-gap", "reaction": "Al_Si(-1) + F_C(+1) → Al_Si–F_C(0)", "binding_eV": {"HSE06": 1.47}}, {"fermi_level": "the conduction band's bottom", "reaction": "Al_Si(-1) + F_C(-1) → Al_Si–F_C(0) + 2 e⁻", "binding_eV": {"HSE06": 1.07}}], "between_neutral_defects_in_HSE06": {"binding_eV": {"HSE06": 4.17}, "with_their_carriers_in_the_crystal": []}, "further_apart_in_r2SCAN": {"charge": 2, "about": "Some pairings beyond nearest neighbours, on the nearest pair's kinds of site, each relaxed once at its spin, with no search. A negative energy means that it's bound more strongly.", "pairings": [{"sites_apart_Å": 3.61, "energy_above_the_nearest_pair_eV": {"r2SCAN": 1.03}}]}}, "stable_charges_in_HSE06": [2, 0], "charge_transition_levels": [{"transition": "(+2/0)", "above_valence_band_eV": {"HSE06": 1.47, "r2SCAN": 1.06, "r2SCAN_in_the_large_cell": 1.05}, "below_conduction_band_in_HSE06_eV": 1.67}], "levels_of_metastable_charges_between": [{"transition": "(+2/+1)", "above_valence_band_eV": {"HSE06": 1.59, "r2SCAN": 1.12}, "below_conduction_band_in_HSE06_eV": 1.55}, {"transition": "(+1/0)", "above_valence_band_eV": {"HSE06": 1.36, "r2SCAN": 1.01}, "below_conduction_band_in_HSE06_eV": 1.78}], "parts_alone": {"Al_Si": {"stable_charges_in_HSE06": [0, -1], "charge_transition_levels": [{"transition": "(0/-1)", "above_valence_band_eV": {"HSE06": 0.16}, "below_conduction_band_in_HSE06_eV": 2.98}]}, "F_C": {"stable_charges_in_HSE06": [3, 1, 0, -1], "charge_transition_levels": [{"transition": "(+3/+1)", "above_valence_band_eV": {"HSE06": 1.11, "r2SCAN": 0.71, "r2SCAN_in_the_large_cell": 0.71}, "below_conduction_band_in_HSE06_eV": 2.03}, {"transition": "(+1/0)", "above_valence_band_eV": {"HSE06": 2.86, "r2SCAN": 2.4, "r2SCAN_in_the_large_cell": 2.4}, "below_conduction_band_in_HSE06_eV": 0.28}, {"transition": "(0/-1)", "above_valence_band_eV": {"HSE06": 3.02, "r2SCAN": 2.59, "r2SCAN_in_the_large_cell": 2.54}, "below_conduction_band_in_HSE06_eV": 0.12}], "levels_of_metastable_charges_between": [{"transition": "(+3/+2)", "above_valence_band_eV": {"HSE06": 1.21, "r2SCAN": 0.76, "r2SCAN_in_the_large_cell": 0.75}, "below_conduction_band_in_HSE06_eV": 1.93}, {"transition": "(+2/+1)", "above_valence_band_eV": {"HSE06": 1.01, "r2SCAN": 0.67, "r2SCAN_in_the_large_cell": 0.67}, "below_conduction_band_in_HSE06_eV": 2.13}]}}, "states": [{"method": "HSE06, with r²SCAN's change to the finer mesh in its energy", "charge": 2, "stable_for_fermi_levels_eV": [0.0, 1.47], "net_spin_μB": 0, "structure": "One F lies on a 4-fold site of C, with 2 Si at 1.86 to 2.35 Å and 1 Al at 2.06 Å. One Al lies on a 4-fold site of Si, with 3 C at 1.92 to 1.93 Å and 1 F at 2.06 Å. Those two atoms are 2.06 Å apart.", "energy_eV": {"HSE06": -458.348}, "of_which_Kumagai_Oba_correction_eV": 0.596, "nearest_atoms": ["F 0.81 -0.57 -0.28", "Al -0.81 0.57 0.28", "Si 0.86 -2.34 0.29", "C -2.27 -0.44 -0.45", "C -0.65 0.50 2.20", "C -0.64 2.35 -0.45", "Si 2.70 0.68 0.35", "Si 0.86 -0.38 -2.81"], "next_state_found": {"method": "HSE06, with r²SCAN's change to the finer mesh in its energy", "higher_by_eV": {"HSE06": 0.02}, "net_spin_μB": 0, "structure": "One F lies on a 4-fold site of C, with 3 Si at 1.92 to 2.36 Å and 1 Al at 2.06 Å. One Al lies on a 4-fold site of Si, with 3 C at 1.92 to 1.93 Å and 1 F at 2.06 Å. Those two atoms are 2.06 Å apart."}}, {"method": "HSE06, with r²SCAN's change to the finer mesh in its energy", "charge": 1, "stable_for_fermi_levels_eV": null, "net_spin_μB": 1, "structure": "One F lies 0.52 Å from a 4-fold site of C, with 1 Si at 1.76 Å and 1 Al at 1.96 Å. One Al lies on a 4-fold site of Si, with 3 C at 1.93 to 1.95 Å and 1 F at 1.96 Å. Those two atoms are 1.96 Å apart. Its largest moments, in μB, are 0.24 on Si, 0.23 on Si and 0.12 on F.", "energy_eV": {"HSE06": -456.757}, "of_which_Kumagai_Oba_correction_eV": 0.148}, {"method": "HSE06, with r²SCAN's change to the finer mesh in its energy", "charge": 0, "stable_for_fermi_levels_eV": [1.47, 3.14], "net_spin_μB": 0, "structure": "One F lies 0.87 Å from a 4-fold site of C, with 1 Si at 1.69 Å and 1 Al at 1.86 Å. One Al lies on a 4-fold site of Si, with 1 F at 1.86 Å and 3 C at 1.93 to 1.96 Å. Those two atoms are 1.86 Å apart.", "energy_eV": {"HSE06": -455.4}, "of_which_Kumagai_Oba_correction_eV": 0, "nearest_atoms": ["F 0.59 -0.34 -0.64", "Al -0.59 0.34 0.64", "Si 1.02 -0.59 -2.25", "C -0.44 2.14 -0.06", "C -2.08 -0.67 -0.06", "C -0.40 0.23 2.58", "Si 1.25 -2.37 0.74", "Si 2.69 0.11 0.74", "C -0.49 -1.54 -2.62", "C 1.09 1.20 -2.62"], "next_state_found": {"method": "HSE06, with r²SCAN's change to the finer mesh in its energy", "higher_by_eV": {"HSE06": 0.07}, "net_spin_μB": 0, "structure": "One F lies 0.87 Å from a 4-fold site of C, with 1 Si at 1.69 Å and 1 Al at 1.87 Å. One Al lies on a 4-fold site of Si, with 1 F at 1.87 Å and 3 C at 1.92 to 1.94 Å. Those two atoms are 1.87 Å apart."}}, {"method": "HSE06, with r²SCAN's change to the finer mesh in its energy", "charge": -1, "stable_for_fermi_levels_eV": null, "net_spin_μB": 1, "structure": "One F lies 0.94 Å from a 4-fold site of C, with 1 Si at 1.65 Å and 1 Al at 1.83 Å. One Al lies on a 4-fold site of Si, with 1 F at 1.83 Å and 3 C at 1.96 to 1.98 Å. Those two atoms are 1.83 Å apart. Its largest moments, in μB, are 0.23 on Si and 0.23 on Si.", "energy_eV": {"HSE06": -452.029}, "of_which_Kumagai_Oba_correction_eV": 0.164}, {"method": "HSE06, with r²SCAN's change to the finer mesh in its energy", "charge": -2, "stable_for_fermi_levels_eV": null, "net_spin_μB": 0, "structure": "One F lies 0.81 Å from a 4-fold site of C, with 1 Si at 1.68 Å and 1 Al at 1.92 Å. One Al lies on a 4-fold site of Si, with 1 F at 1.92 Å and 3 C at 1.97 to 2.04 Å. Those two atoms are 1.92 Å apart. Of the host's other atoms, these have drawn together: Si–Si from 3.08 to 2.52 Å, Si–Si from 3.08 to 2.52 Å and Si–Si from 3.08 to 2.51 Å.", "energy_eV": {"HSE06": -448.551}, "of_which_Kumagai_Oba_correction_eV": 0.602}], "search": {"charges_tried": [-2, -1, 0, 1, 2, 3, 4], "r2SCAN_relaxations_in_the_small_cell": 308, "r2SCAN_relaxations_in_the_main_cell": 44, "HSE06_relaxations": 22}, "host_crystal": {"lattice": "relaxed in r²SCAN", "primitive_cell_Å": ["3.0775 0.0000 0.0000", "-1.5388 2.6652 0.0000", "0.0000 0.0000 10.0765"], "atoms_Å": ["Si 0.0000 0.0000 10.0762", "Si 0.0000 0.0000 5.0380", "Si 0.0000 1.7768 2.5194", "Si 1.5388 0.8884 7.5577", "C 0.0000 0.0000 1.8885", "C 0.0000 0.0000 6.9268", "C 0.0000 1.7768 4.4143", "C 1.5388 0.8884 9.4526"], "static_permittivity_in_r2SCAN_xx_yy_zz": [9.7, 9.7, 10.4], "supercells": {"small": {"atoms": 96, "nearest_image_Å": 10.7}, "main": {"atoms": 160, "nearest_image_Å": 12.3, "matrix": [[0, 4, 0], [2, -1, -1], [-5, -2, 0]], "k_point": [0.188, 0.145, 0.25]}, "large": {"atoms": 320, "nearest_image_Å": 15.9}}}, "run_times": ["search of many r²SCAN relaxations, four at a time, in the small cell, 12 runs (96 atoms): 241 to 973 s each on 16 vCPUs (AMD EPYC).", "r²SCAN relaxation, in the main cell, 46 runs: 28 to 135 s each on 8 vCPUs (AMD EPYC).", "HSE06 band edges, in the primitive cell (8 atoms): 8 s on 32 vCPUs (AMD EPYC).", "r²SCAN band edges, in the primitive cell, 2 runs (8 atoms): 6 to 10 s each on 32 vCPUs (AMD EPYC).", "HSE06 relaxation, in the main cell, 23 runs: 5 to 16 s each on one H100.", "r²SCAN single point, in the main cell on 2×2×2 k-points, 33 runs: 28 to 157 s each on 16 vCPUs (AMD EPYC, Intel Xeon).", "r²SCAN single point, in the main cell, 15 runs: 21 to 48 s each on 8 vCPUs (AMD EPYC, Intel Xeon).", "r²SCAN relaxation, in the large cell: 31 s on 32 vCPUs (AMD EPYC).", "r²SCAN relaxation, in the large cell, 2 runs: 5 s each on one H100."]}